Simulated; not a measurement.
{"formula": "SbPO4", "space_group": "P2_1/m", "property": "a calculation that gave no result", "of": {"calculation": "band gap's change with temperature"}, "method": {"name": "the non-adiabatic theory of Allen, Heine and Cardona, with r²SCAN's electrons and harmonic phonons from displaced atoms in a supercell", "program": "VASP 6.6.1, and our DFT code for the ground state and the response to a field"}, "notes": ["The remaining notes are on the crystal's structure and ground state.", "The gap in r²SCAN+rVV10 is typically 20 to 30% too narrow, by our tests."], "structure": {"cell": {"a": 4.728, "b": 6.761, "c": 5.069, "beta": 94.91}, "sites": [["Sb", "2e", 0.2044, 0.25, 0.1733], ["P", "2e", 0.7227, 0.25, 0.6083], ["O", "2e", 0.3948, 0.25, 0.5523], ["O", "2e", 0.8277, 0.25, 0.3251], ["O", "4f", 0.1758, 0.5698, 0.2301]], "relaxed_in": "r²SCAN+rVV10", "starting_structure": "a calculated one from the Materials Project"}, "ground_state": {"method": "r²SCAN+rVV10", "program": "our DFT code", "energy_above_hull_meV_per_atom": 0, "magnetic_order": "none"}, "notes_on_the_results": {"notes": ["In r²SCAN it has an imaginary phonon, of 6i meV, away from Γ, so there are no harmonic vibrations to average over. So soft a mode depends on the functional and the meshes, and needn't mean that the crystal distorts. That phonon's wave vector is (0.5, 0, 0), in the reciprocal axes of the cell that is given.", "The vibrations are calculated without rVV10, in the cell that was relaxed with it, so this may come from the calculation and not from the crystal."]}, "run_times": {"this_calculation": ["Our DFT code, r²SCAN single point (12 atoms, 60 k-points): 7 s on 4 vCPUs (AMD EPYC).", "Our DFT code, r²SCAN DFPT permittivity and Born charges with their ground state (12 atoms, 60 k-points, further k-points of its own for the field's response): 14 s on 16 vCPUs (AMD EPYC).", "The learned potential PET-OMAD, relaxation, and quasi-harmonic phonons in supercells (12-atom unit cell): 2.3 min on 4 vCPUs (AMD EPYC).", "The learned potential PET-MAD, relaxation, and quasi-harmonic phonons in supercells (12-atom unit cell): 3.2 min on 4 vCPUs (AMD EPYC)."]}}